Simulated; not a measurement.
{"formula": "Ti2NbAuC", "space_group": "P4/mmm", "property": "relaxed structure and formation energy", "method": {"name": "r²SCAN", "program": "our DFT code", "known_error": "On alloys and other crystals with few anions or none in our tests, it missed measured formation enthalpies by 0.05 eV per atom and volumes by 1.5% on average. Its competing phases and elements may have used any of our builds. Put on one zero, their energies agreed within 0.13 meV per atom in nine of ten, but about one magnetic run in fifty ended in another state."}, "notes": ["A learned potential took the relaxation's first steps, and DFT finished it. No distortion of lower symmetry was looked for, except any that an order of spins or orbitals brings, so the crystal may be unstable against one.", "The values with spin–orbit coupling rest on a further run, with no atom moved and the spins started along c. All the others leave it out. In our tests on six compounds, our DFT code and VASP differed by 0.01 eV per atom on average in the coupling's effect on the formation energy.", "The hull is built from a list of measured and predicted phases of these elements, in the same method. Most of those were relaxed by a learned potential and then loosely by DFT, which in a few left the potential's cell as it was.", "In our tests the cohesive energies of 22 transition metals missed by 0.4 eV per atom on average, and a compound carries its elements' errors in proportion.", "The states at the Fermi level are averaged over about 0.1 eV.", "The formation energy is relative to ω-Ti (lower in r²SCAN than its usual form), bcc Nb, fcc Au and graphite.", "Our list of phases has no other structure of this formula, so none was compared."], "caution": "Some of these results are doubtful; see the notes after them.", "values": {"formation_energy_eV_per_atom": -0.559, "energy_above_hull_meV_per_atom": 75, "cohesive_energy_eV_per_atom": 5.93, "band_gap_eV": 0.0, "states_at_fermi_level_per_eV_per_atom": 0.77, "unenhanced_sommerfeld_coefficient_mJ_per_K2_per_mol_of_atoms": 1.81, "density_g_per_cm3": 8.85, "volume_Å3_per_atom": 14.92, "magnetic_order": "ferromagnetic", "kind_of_order_is_decided_in_this_method": true, "net_moment_μB_per_formula_unit": 0.99, "formation_energy_with_spin_orbit_eV_per_atom": -0.579, "band_gap_with_spin_orbit_eV": 0.0, "states_at_fermi_level_with_spin_orbit_per_eV_per_atom": 0.77, "dimensions_of_bonding": 3, "is_polar": false, "nearest_neighbours_Å": {"Ti–C": 2.09, "Nb–C": 2.13, "Nb–Au": 2.96}, "neighbours": {"Ti": "2 C at 2.09 Å (180° apart), 4 Ti at 2.96 Å, 4 Nb at 2.99 Å and 4 Au at 2.99 Å", "Nb": "2 C at 2.13 Å (180° apart), 4 Au at 2.96 Å and 8 Ti at 2.99 Å", "Au": "4 Nb at 2.96 Å and 8 Ti at 2.99 Å [cuboctahedron]", "C": "4 Ti at 2.09 Å and 2 Nb at 2.13 Å [CTi₄Nb₂ octahedron]"}, "lowest_mixture_of_other_formulas": [{"formula": "Ti3AuC", "space_group": "Pm-3m", "share_of_atoms": 0.61, "formation_energy_eV_per_atom": -0.721, "structure_is_from": "Alexandria"}, {"formula": "Nb2C", "space_group": "Pnma", "share_of_atoms": 0.234, "formation_energy_eV_per_atom": -0.591, "structure_is_from": "the Materials Project"}, {"formula": "TiAu2", "space_group": "Cmcm", "share_of_atoms": 0.102, "formation_energy_eV_per_atom": -0.489, "structure_is_from": "our own calculations"}, {"formula": "Nb13Au3", "space_group": "Pmmm", "share_of_atoms": 0.054, "formation_energy_eV_per_atom": -0.11, "structure_is_by_analogy": true}], "energy_above_that_mixture_meV_per_atom": 75}, "structure": {"cell": {"a": 4.184, "c": 4.262}, "sites": [["Ti", "2e", 0, 0.5, 0.5], ["Nb", "1a", 0, 0, 0], ["Au", "1c", 0.5, 0.5, 0], ["C", "1b", 0, 0, 0.5]], "relaxed_in": "r²SCAN", "before_relaxation": {"source": "a calculated one from the Alexandria database", "space_group": "P4/mmm", "cell": {"a": 4.202, "c": 4.297}, "sites": [["Ti", "2e", 0, 0.5, 0.5], ["Nb", "1a", 0, 0, 0], ["Au", "1c", 0.5, 0.5, 0], ["C", "1b", 0, 0, 0.5]]}}, "notes_on_the_results": {"notes": ["DFT often gives a metal weak moments that the real one lacks, so this one's may not be real."]}, "run_times": {"relaxation_and_ground_state": ["The learned potential PET-MAD, first guess at the structure, which DFT may not use (5 atoms): 11 s on 4 vCPUs (AMD EPYC).", "Our DFT code, r²SCAN single point, 10 runs: from 8 s (5 atoms, 128 k-points, spin-polarised) to 45 s (10 atoms, 294 k-points, spin-polarised, light settings) on 4 vCPUs, summing to 2.8 min.", "Our DFT code, r²SCAN single point (10 atoms, 300 k-points, spin-polarised, light settings): 15 s on 16 vCPUs (AMD EPYC).", "Our DFT code, r²SCAN relaxation, 2 runs (5 atoms, 5 steps): 14 s (1,134 k-points) and 23 s (490 k-points, spin-polarised) on 4 vCPUs.", "Our DFT code, r²SCAN single point with band energies (5 atoms, 1,134 k-points, bands at 270 k-points, spin-polarised): 6 s on 16 vCPUs (AMD EPYC).", "Our DFT code, r²SCAN single point with density of states (5 atoms, 250 k-points, 2,000-point k-mesh for the density of states, spin-polarised): 25 s on 4 vCPUs (AMD EPYC).", "Our DFT code, r²SCAN+SOC single point with density of states (5 atoms, 250 k-points, 2,000-point k-mesh for the density of states): 10 s on 16 vCPUs (AMD EPYC).", "Together these used 24 vCPU-minutes."]}}